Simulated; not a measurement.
{"formula": "V3OF11", "space_group": "P-1", "property": "electric field gradients and quadrupole couplings", "method": {"name": "r²SCAN+U+rVV10 (U = 1 eV on V)", "program": "dft", "known_error": "In our tests on 74 crystals, none a known magnet or with a U, 83 quadrupole couplings lay typically 10% from the measured ones, but small ones can be far off, and in four salts with nearly degenerate d orbitals Fe's Mössbauer splittings were mostly 1.6 to 3 times too large."}, "notes": ["The gradients are for atoms at rest. Vzz is the tensor's principal value of largest size. A coupling is the size of eQVzz/h, for the isotope's tabulated quadrupole moment Q (Stone, IAEA, INDC(NDS)-0833, 2021). A site's number counts its element's sites in the structure's order.", "The gradients are those of the magnetic state, whose order, uneven filling of the orbitals or slight distortion can give a site a gradient or an asymmetry that the structure's symmetry forbids. Where it makes a site's atoms differ, the largest is given. An NQR line leaves out the hyperfine field of that order, which would split it.", "The remaining notes are on the crystal's structure and ground state.", "In our tests on five chlorides and bromides, the gap in r²SCAN with a U was up to 1.5 eV too narrow. We have tested no fluoride, whose gap may be several eV too narrow.", "r²SCAN+U+rVV10 can choose the wrong magnetic order, or give one to a crystal that really has none.", "A U can give moments to a compound with one d electron that really has none, as it does the metal SrVO₃, and VO₂, whose ions really pair."], "caution": "Some of these results are doubtful; see the notes after them.", "structure": {"cell": {"a": 4.958, "b": 5.349, "c": 13.878, "alpha": 81.51, "beta": 89.98, "gamma": 89.57}, "sites": [["V", "1a", 0, 0, 0], ["V", "1e", 0.5, 0.5, 0], ["V", "2i", 0.0217, 0.6932, 0.6689], ["V", "2i", 0.464, 0.7766, 0.3378], ["O", "2i", 0.299, 0.5201, 0.3671], ["F", "2i", 0.12, 0.0193, 0.8822], ["F", "2i", 0.1241, 0.3568, 0.2169], ["F", "2i", 0.1157, 0.6887, 0.5491], ["F", "2i", 0.1807, -0.0004, 0.3672], ["F", "2i", 0.1901, 0.6849, 0.0352], ["F", "2i", 0.2157, 0.3697, 0.702], ["F", "2i", 0.3097, 0.186, 0.0334], ["F", "2i", 0.3164, 0.8627, 0.7017], ["F", "2i", 0.378, 0.8632, 0.2165], ["F", "2i", 0.3806, 0.1832, 0.5534], ["F", "2i", 0.378, 0.5235, 0.8823]], "relaxed_in": "r²SCAN+U+rVV10 (U = 1 eV on V)", "starting_structure": "a calculated one from the Materials Project"}, "values": {"sites": {"V1": {"Vzz_1e21_V_per_m2": -4.05, "asymmetry": 0.11, "Vzz_axis": "towards a neighbouring F", "isotope": "51V", "quadrupole_coupling_size_MHz": 5.09, "highest_NQR_line_MHz": 1.09}, "V2": {"Vzz_1e21_V_per_m2": -3.94, "asymmetry": 0.11, "Vzz_axis": "towards a neighbouring F", "isotope": "51V", "quadrupole_coupling_size_MHz": 4.95, "highest_NQR_line_MHz": 1.06}, "V3": {"Vzz_1e21_V_per_m2": 3.93, "asymmetry": 0.67, "Vzz_axis": "towards a neighbouring F", "isotope": "51V", "quadrupole_coupling_size_MHz": 4.94, "highest_NQR_line_MHz": 1.01}, "V4": {"Vzz_1e21_V_per_m2": 9.26, "asymmetry": 0.8, "Vzz_axis": "at 90° to its shortest bond (to O)", "isotope": "51V", "quadrupole_coupling_size_MHz": 11.6, "highest_NQR_line_MHz": 2.32}, "O": {"Vzz_1e21_V_per_m2": -3.9, "asymmetry": 0.47, "isotope": "17O", "quadrupole_coupling_size_MHz": 2.42, "highest_NQR_line_MHz": 0.698}, "F1": {"Vzz_1e21_V_per_m2": 2.5, "asymmetry": 0.12}, "F2": {"Vzz_1e21_V_per_m2": 4.21, "asymmetry": 0.62}, "F3": {"Vzz_1e21_V_per_m2": 4.38, "asymmetry": 0.53}, "F4": {"Vzz_1e21_V_per_m2": 13.4, "asymmetry": 0.18}, "F5": {"Vzz_1e21_V_per_m2": 12.2, "asymmetry": 0.24}, "F6": {"Vzz_1e21_V_per_m2": 12.2, "asymmetry": 0.34}, "F7": {"Vzz_1e21_V_per_m2": 12.5, "asymmetry": 0.21}, "F8": {"Vzz_1e21_V_per_m2": 10.5, "asymmetry": 0.14}, "F9": {"Vzz_1e21_V_per_m2": 6.9, "asymmetry": 0.82}, "F10": {"Vzz_1e21_V_per_m2": 7.11, "asymmetry": 0.94}, "F11": {"Vzz_1e21_V_per_m2": 2.6, "asymmetry": 0.1}}}, "ground_state": {"method": "r²SCAN+U+rVV10", "program": "dft", "energy_above_hull_meV_per_atom": 13, "magnetic_order": "ferrimagnetic", "kind_of_order_is_decided_in_this_method": false}, "notes_on_the_results": {"notes": ["By Löwdin's projections, V1's d orbitals hold 2.93 electrons, and dxy + dx²−y² − (dxz + dyz)/2 − dz² is +0.46, with z along the axis of Vzz; V2's d orbitals hold 2.93 electrons, and dxy + dx²−y² − (dxz + dyz)/2 − dz² is +0.47, with z along the axis of Vzz; V4's d orbitals hold 3.01 electrons, and dxy + dx²−y² − (dxz + dyz)/2 − dz² is +0.24, with z along the axis of Vzz. These counts move charge from anions to cations, so they compare only between sites with like neighbours, and to about 0.03 electron. A positive imbalance makes Vzz more positive, but uneven p orbitals, which aren't counted, often outweigh it.", "Where the asymmetry is near 1, Vzz's sign and axis say little.", "The remaining notes are on the crystal's structure and ground state.", "Another structure of this formula, one from the Materials Project in space group Pc, lies 7 meV per atom below the crystal.", "The magnetic order is undecided, since the lowest states are too close to rank with confidence.", "The electrons with a U may settle in several states, and this is the lowest that a search found in this cell."]}, "run_times": {"this_property": ["r²SCAN+U+rVV10 single point with electric field gradients (30 atoms, 112 k-points, spin-polarised): 78 s on 16 vCPUs (AMD EPYC).", "r²SCAN+U+rVV10 single point (30 atoms, 112 k-points, spin-polarised): 1.9 min on 16 vCPUs (AMD EPYC).", "Together these used 52 vCPU-minutes."]}}